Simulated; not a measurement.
{"formula": "Ca4AsI5", "space_group": "C2/m", "property": "effective masses", "method": {"name": "r²SCAN+rVV10 without spin–orbit coupling or phonons, as the bare bands' conductivity masses, averaged over each edge's carriers at 300 K", "program": "The DFT code and BoltzTraP2 26.3.1", "known_error": "In our tests against HSE06 with spin–orbit coupling, r²SCAN's mean masses were 8% off for the electrons of 12 semiconductors and 13% off for the holes of nine, which were mostly too light."}, "notes": ["A carrier's mass is the harmonic mean over directions.", "The distance to the next band is the least at one k-point, among the states within 0.1 eV of the edge.", "Spin–orbit coupling on its heavy atoms can change the masses markedly.", "Coordinates of k are in the reciprocal axes of the conventional cell.", "The remaining notes are on the crystal's structure and ground state.", "The gap of a halide in r²SCAN+rVV10 is typically 25 to 35% too narrow, by our tests."], "values": {"electron_mass_mₑ": 0.58, "electron_masses_by_direction_mₑ": {"along b": 0.52, "at 10° from a": 0.56, "at 10° from the normal to the ab plane": 0.69}, "electron_density_of_states_mass_mₑ": 1.4, "effective_density_of_conduction_states_at_300_K_per_cm3": 4e+19, "conduction_bottom_at": "zone-boundary point k = (0.5, 0.5, 0)", "distance_to_the_next_conduction_band_eV": 0.35, "hole_mass_mₑ": 1.1, "hole_masses_by_direction_mₑ": {"along b": 0.39, "at 4° from c": 5.3, "at 4° from the normal to the bc plane": 18}, "hole_density_of_states_mass_mₑ": 2.0, "effective_density_of_valence_states_at_300_K_per_cm3": 7.3e+19, "valence_top_at": "Γ", "distance_to_the_next_valence_band_eV": 0.21}, "structure": {"cell": {"a": 19.235, "b": 4.385, "c": 8.723, "beta": 103.72}, "sites": [["Ca", "4i", 0.1551, 0, 0.0865], ["Ca", "4i", 0.4978, 0, 0.7738], ["As", "2a", 0, 0, 0], ["I", "2c", 0, 0, 0.5], ["I", "4i", 0.3302, 0, 0.1672], ["I", "4i", 0.3307, 0, 0.6575]], "relaxed_in": "r²SCAN+rVV10", "starting_structure": "a calculated one from the Alexandria database"}, "ground_state": {"method": "r²SCAN+rVV10", "program": "dft", "energy_above_hull_meV_per_atom": 8, "magnetic_order": "none"}, "run_times": {"this_property": ["r²SCAN+rVV10 single point with band energies, 6 runs (10 atoms, 36 k-points): from 7 s (bands at 50 k-points) to 17 s (bands at 320 k-points) on 16 vCPUs (AMD EPYC), summing to 80 s.", "BoltzTraP2, band interpolation and Boltzmann transport (10 atoms, 5 bands, 647 irreducible k-points): 20 s on 4 vCPUs (AMD EPYC).", "Together these used 23 vCPU-minutes."]}}